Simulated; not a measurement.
{"material": "amorphous SiO₂/largely crystalline HfO₂ with an oxide layer of 75% In and 25% Ca", "family": "dipole layers between amorphous silica and largely crystalline hafnia", "design": {"dopant": "Ca", "codopant": "In", "share": 75}, "added_cations_1e14_per_cm2": {"Ca": 1.81, "In": 5.44}, "method": "Learned potentials made this structure. NEP89 quenched the two films, and PET-MAD relaxed them, and then, with every mass set to 25 u, melted the middle of the stack at 5000 K, held it at 3200 K for 4.5 ps, cooled it to 1400 K in 9 ps and then to 100 K, and relaxed it. r²SCAN at 500 eV (PAW, Γ point, dipole correction) then relaxed it for up to 12 steps, towards 0.12 eV/Å. Atoms tagged 0 stayed where the potentials put them, and those tagged 2 moved as one body. The undoped stacks' and crystalline oxides' values were calculated beforehand in the DFT code, with the same PAW files. A threshold shift is the vacuum step of a blank, which is the same stack with a layer of HfO₂, less this stack's.", "check_against_measurements": "This method missed its check: for six elements, differences between mean shifts were 0.32 V off, where 0.25 was allowed and predicting no change gives 0.44. That supports a large change's direction, and not its size. The other quantities are unchecked. No measured shift was compared for Ca. No measured shift was compared for In.", "limits": "There is no silicon channel, gate metal or fixed charge, and the layer was put at the interface by hand. The potentials have no explicit long-range electrostatics. PET-MAD's energies favour large dipoles more than r²SCAN's do, so it probably exaggerates differences between layers. The slab's free faces can set its gap. The melt's height is fixed by an assumed volume for each oxide, which the added thickness mostly repeats.", "note": "This is one small glass. Its step scatters from glass to glass by 0.6 to 1.2 V, depending on the layer, so only the mean of many is a prediction. A state's shares are as the DFT code divides it among the atoms, and another division would give other shares.", "zero_of_the_shifts": "The blank only adds HfO₂ to HfO₂, which should shift nothing, yet its vacuum step lies 0.26 ± 0.05 V from that of the stack with no layer, for an unknown cause. So the zero of these shifts is unsure by about that much, and those from the blank were mostly more negative than the measured ones.", "threshold_shift_of_all_cells_V": {"mean": -0.485, "standard_error": 0.079, "cells": 127, "mean_from_the_stack_with_no_layer": -0.219}, "r2SCAN": {"vacuum_step_hafnia_less_silica_eV": -0.333, "slab_gap_eV": 2.842, "highest_filled_state_shares": {"O": 0.95, "Si": 0.0, "Hf": 0.05, "In": 0.0, "Ca": 0.0}, "lowest_empty_state_shares": {"O": 0.55, "Si": 0.04, "Hf": 0.07, "In": 0.34, "Ca": 0.01}, "threshold_shift_V": -0.665, "largest_force_left_eV_per_angstrom": 0.095, "dopants": {"Ca": {"effective_coordination_number": 5.58, "oxygen_bond_angstrom": 2.429, "share_of_its_oxygens_on_Si": 0.5, "share_of_its_oxygens_on_Hf": 0.6}, "In": {"effective_coordination_number": 4.37, "oxygen_bond_angstrom": 2.107, "share_of_its_oxygens_on_Si": 0.36, "share_of_its_oxygens_on_Hf": 0.68}}, "Si_O_Si_bridges": 41, "oxygens_on_one_Si": 14, "O_O_bonds": 0}, "structure_from_the_learned_potentials": {"cell_angstrom": [10.5, 10.5, 29.0], "elements": "O O Si Si Si Si O Si O O O Si O O O O O O O O Si Si Si Si O O O O O O O Si O O O O O O Si O Si O O O Si Si Si Si O O Si Si Si O O O Si O O O O O O Si Si Si O O O O O O Hf O O O Hf O Hf O O Hf Hf O Hf O O O O Hf O Hf Hf O O O O O O O O O O O O O O O O Hf O O Hf Hf O Hf O O O O Hf Hf Hf O Hf Hf Hf Hf O O O O O O Hf O O O O Hf Hf O O Hf In Ca O O O O O In O In In O In Ca O In O O O", "tags": "0100001111100111010100100100001000100110110110111110111110110001001100001121112222212221222111221122212121111112122221121212122112112221121121211111111111111111111", "positions_angstrom": [[1.488, 1.186, 6.952], [3.689, 1.555, 9.764], [5.208, 3.607, 6.296], [2.001, 6.512, 8.517], [0.108, 1.765, 7.646], [2.524, 10.424, 6.726], [8.173, 0.874, 15.728], [6.347, 0.261, 12.102], [3.27, 3.201, 11.687], [5.486, 1.622, 11.708], [8.71, 2.371, 10.729], [10.142, 4.735, 7.946], [2.964, 9.984, 8.245], [8.536, 7.938, 10.408], [4.42, 9.585, 10.316], [7.207, 0.784, 13.347], [0.076, 7.246, 5.152], [0.589, 1.789, 11.807], [6.92, 10.474, 6.164], [5.3, 9.65, 12.714], [5.449, 0.636, 6.498], [6.545, 5.991, 6.437], [4.026, 4.728, 11.618], [3.738, 6.014, 6.161], [5.057, 3.62, 7.912], [6.75, 3.902, 9.892], [7.717, 6.801, 5.682], [5.443, 2.107, 5.819], [2.614, 6.814, 5.328], [1.752, 9.341, 5.794], [2.065, 7.138, 10.009], [5.653, 4.68, 8.975], [9.348, 0.839, 7.137], [1.266, 7.563, 7.52], [7.112, 10.168, 10.836], [9.539, 5.99, 7.126], [3.376, 6.123, 7.746], [3.034, 8.271, 12.186], [8.286, 3.898, 10.378], [9.103, 8.836, 6.267], [3.909, 9.559, 11.875], [0.322, 1.824, 9.227], [10.342, 3.314, 7.166], [8.738, 3.724, 16.052], [2.47, 9.67, 16.092], [9.23, 7.217, 6.081], [3.904, 1.734, 11.338], [8.617, 0.793, 14.18], [4.532, 5.09, 10.114], [9.19, 4.526, 9.224], [10.081, 1.452, 10.623], [4.172, 0.146, 9.123], [2.062, 7.089, 11.64], [6.292, 8.18, 19.329], [8.423, 4.795, 11.732], [0.625, 7.295, 12.387], [9.9, 3.245, 15.032], [7.96, 9.428, 8.361], [3.16, 0.509, 12.12], [9.607, 10.402, 10.402], [6.523, 4.466, 5.87], [3.907, 4.44, 5.733], [3.986, 0.092, 5.978], [8.325, 9.463, 9.978], [1.427, 7.761, 5.904], [8.323, 10.082, 6.935], [5.146, 4.62, 12.742], [2.737, 5.64, 12.01], [5.176, 6.732, 5.97], [1.083, 5.178, 8.557], [6.45, 5.825, 8.088], [5.37, 0.556, 8.118], [8.951, 1.798, 17.382], [3.273, 0.586, 16.058], [7.499, 4.246, 22.026], [4.873, 4.378, 17.36], [2.338, 6.404, 16.697], [9.236, 5.397, 20.076], [7.5, 8.027, 23.404], [0.504, 6.78, 21.823], [3.999, 4.251, 22.035], [5.75, 5.362, 22.309], [3.997, 8.03, 23.41], [9.154, 8.596, 16.061], [5.75, 0.118, 22.317], [0.499, 4.25, 22.035], [9.249, 1.481, 23.797], [2.925, 2.925, 14.621], [2.248, 1.486, 23.804], [3.999, 2.782, 23.428], [5.749, 1.483, 23.795], [4.895, 8.323, 17.775], [10.442, 8.408, 14.385], [4.504, 10.186, 18.208], [2.249, 9.178, 23.841], [2.249, 3.93, 23.848], [0.644, 6.669, 18.348], [2.306, 4.904, 20.131], [9.246, 3.926, 23.846], [0.502, 9.504, 22.025], [3.992, 1.532, 21.842], [7.445, 6.119, 17.579], [2.248, 6.735, 23.788], [3.786, 6.649, 18.26], [7.498, 1.528, 21.84], [4.804, 2.821, 19.553], [0.197, 2.193, 15.999], [5.906, 5.38, 20.078], [1.842, 4.486, 17.445], [7.631, 6.545, 19.53], [2.337, 1.872, 18.562], [3.987, 6.78, 21.824], [6.787, 4.311, 16.774], [0.501, 8.028, 23.409], [5.751, 9.174, 23.836], [2.249, 0.124, 22.322], [7.499, 9.501, 22.018], [5.893, 0.395, 20.268], [8.854, 8.23, 19.064], [3.997, 9.505, 22.025], [0.555, 1.127, 19.581], [0.499, 2.781, 23.429], [7.579, 9.796, 19.519], [9.25, 6.731, 23.777], [3.878, 0.98, 19.584], [9.249, 5.362, 22.309], [2.249, 5.368, 22.313], [10.385, 8.413, 17.618], [6.612, 5.475, 15.068], [5.752, 3.928, 23.847], [6.005, 2.93, 15.367], [2.195, 0.099, 20.266], [5.747, 6.734, 23.775], [0.501, 1.533, 21.842], [7.499, 2.779, 23.425], [3.183, 5.799, 15.119], [10.103, 0.286, 18.026], [9.248, 9.171, 23.834], [8.748, 7.249, 13.836], [0.585, 4.844, 19.147], [9.251, 0.118, 22.318], [1.571, 9.428, 17.448], [7.497, 6.774, 21.821], [4.181, 4.824, 19.197], [2.237, 2.447, 16.559], [5.778, 0.585, 16.164], [0.294, 4.248, 14.179], [1.546, 9.551, 14.764], [3.446, 8.344, 16.252], [7.612, 3.179, 18.317], [9.182, 0.324, 20.296], [1.543, 2.971, 13.118], [7.376, 0.633, 18.121], [6.804, 2.402, 20.0], [4.493, 4.348, 14.822], [9.134, 2.337, 13.86], [7.509, 7.303, 15.587], [7.166, 3.757, 13.467], [6.186, 8.691, 16.341], [9.078, 6.741, 11.905], [10.297, 2.873, 18.885], [9.548, 10.109, 13.712], [0.731, 7.274, 15.888]]}, "structure_after_r2SCAN": {"cell_angstrom": [10.5, 10.5, 29.0], "elements": "O O Si Si Si Si O Si O O O Si O O O O O O O O Si Si Si Si O O O O O O O Si O O O O O O Si O Si O O O Si Si Si Si O O Si Si Si O O O Si O O O O O O Si Si Si O O O O O O Hf O O O Hf O Hf O O Hf Hf O Hf O O O O Hf O Hf Hf O O O O O O O O O O O O O O O O Hf O O Hf Hf O Hf O O O O Hf Hf Hf O Hf Hf Hf Hf O O O O O O Hf O O O O Hf Hf O O Hf In Ca O O O O O In O In In O In Ca O In O O O", "tags": "0100001111100111010100100100001000100110110110111110111110110001001100001121112222212221222111221122212121111112122221121212122112112221121121211111111111111111111", "positions_angstrom": [[1.488, 1.186, 6.952], [3.725, 1.556, 9.777], [5.208, 3.607, 6.296], [2.001, 6.512, 8.517], [0.108, 1.765, 7.646], [2.524, 10.424, 6.726], [8.284, 0.758, 15.687], [6.392, 0.202, 12.094], [3.335, 3.192, 11.686], [5.552, 1.583, 11.719], [8.731, 2.362, 10.728], [10.142, 4.735, 7.946], [2.964, 9.984, 8.245], [8.592, 7.916, 10.37], [4.41, 9.581, 10.31], [7.299, 0.654, 13.32], [0.076, 7.246, 5.152], [0.632, 1.7, 11.778], [6.92, 10.474, 6.164], [5.33, 9.603, 12.694], [5.449, 0.636, 6.498], [6.545, 5.991, 6.437], [4.078, 4.721, 11.63], [3.738, 6.014, 6.161], [5.057, 3.62, 7.912], [6.757, 3.868, 9.858], [7.717, 6.801, 5.682], [5.443, 2.107, 5.819], [2.614, 6.814, 5.328], [1.752, 9.341, 5.794], [2.092, 7.136, 10.0], [5.653, 4.68, 8.975], [9.348, 0.839, 7.137], [1.266, 7.563, 7.52], [7.116, 10.12, 10.801], [9.539, 5.99, 7.126], [3.376, 6.123, 7.746], [3.04, 8.278, 12.182], [8.29, 3.88, 10.358], [9.103, 8.836, 6.267], [3.926, 9.553, 11.879], [0.323, 1.833, 9.22], [10.342, 3.314, 7.166], [8.889, 3.625, 16.003], [2.616, 9.531, 16.089], [9.23, 7.217, 6.081], [3.974, 1.73, 11.347], [8.714, 0.697, 14.14], [4.558, 5.098, 10.115], [9.188, 4.526, 9.212], [10.094, 1.429, 10.61], [4.172, 0.146, 9.123], [2.107, 7.072, 11.63], [6.447, 7.989, 19.271], [8.422, 4.786, 11.7], [0.663, 7.254, 12.357], [10.014, 3.141, 14.959], [7.96, 9.428, 8.361], [3.213, 0.519, 12.137], [9.616, 10.392, 10.363], [6.523, 4.466, 5.87], [3.907, 4.44, 5.733], [3.986, 0.092, 5.978], [8.347, 9.44, 9.963], [1.427, 7.761, 5.904], [8.323, 10.082, 6.935], [5.217, 4.595, 12.726], [2.8, 5.646, 11.999], [5.176, 6.732, 5.97], [1.083, 5.178, 8.557], [6.45, 5.825, 8.088], [5.37, 0.556, 8.118], [9.133, 1.663, 17.329], [3.413, 0.449, 16.043], [7.684, 3.997, 21.925], [4.999, 4.184, 17.261], [2.462, 6.273, 16.645], [9.393, 5.188, 19.983], [7.685, 7.778, 23.304], [0.689, 6.531, 21.723], [4.184, 4.002, 21.935], [5.935, 5.113, 22.208], [4.182, 7.78, 23.31], [9.286, 8.479, 16.039], [5.935, -0.131, 22.217], [0.684, 4.002, 21.934], [9.434, 1.232, 23.697], [3.046, 2.782, 14.581], [2.433, 1.236, 23.704], [4.184, 2.532, 23.328], [5.934, 1.234, 23.694], [5.04, 8.15, 17.732], [10.556, 8.326, 14.357], [4.686, 10.023, 18.138], [2.434, 8.929, 23.741], [2.434, 3.681, 23.748], [0.81, 6.501, 18.288], [2.478, 4.706, 20.038], [9.431, 3.677, 23.746], [0.687, 9.256, 21.924], [4.177, 1.283, 21.741], [7.57, 5.966, 17.504], [2.433, 6.486, 23.688], [3.954, 6.448, 18.176], [7.683, 1.279, 21.739], [4.993, 2.632, 19.447], [0.333, 2.063, 15.881], [6.081, 5.165, 19.977], [1.948, 4.329, 17.353], [7.791, 6.353, 19.465], [2.51, 1.737, 18.525], [4.172, 6.532, 21.724], [6.936, 4.159, 16.701], [0.686, 7.779, 23.309], [5.936, 8.925, 23.736], [2.434, -0.125, 22.222], [7.684, 9.252, 21.918], [6.054, 0.178, 20.185], [9.004, 8.028, 18.993], [4.183, 9.256, 21.925], [0.742, 0.925, 19.495], [0.684, 2.532, 23.329], [7.743, 9.603, 19.456], [9.436, 6.482, 23.676], [4.052, 0.804, 19.524], [9.434, 5.112, 22.208], [2.434, 5.119, 22.213], [10.541, 8.26, 17.578], [6.762, 5.346, 15.008], [5.937, 3.678, 23.747], [6.149, 2.803, 15.274], [2.378, -0.108, 20.167], [5.932, 6.485, 23.675], [0.686, 1.284, 21.742], [7.684, 2.53, 23.325], [3.293, 5.665, 15.063], [10.282, 0.127, 17.912], [9.433, 8.922, 23.734], [8.827, 7.196, 13.802], [0.746, 4.673, 19.072], [9.436, -0.131, 22.218], [1.763, 9.237, 17.469], [7.683, 6.525, 21.721], [4.342, 4.633, 19.119], [2.367, 2.3, 16.521], [5.922, 0.442, 16.159], [0.387, 4.142, 14.08], [1.649, 9.456, 14.783], [3.592, 8.199, 16.201], [7.773, 3.041, 18.229], [9.392, 0.061, 20.198], [1.637, 2.788, 13.127], [7.56, 0.507, 18.107], [6.984, 2.197, 19.901], [4.606, 4.211, 14.827], [9.2, 2.245, 13.808], [7.638, 7.174, 15.561], [7.249, 3.686, 13.417], [6.326, 8.559, 16.314], [9.11, 6.718, 11.873], [10.462, 2.679, 18.816], [9.664, 10.027, 13.669], [0.856, 7.161, 15.835]]}, "run_times": ["melt and quench of 2 cells with the learned potential PET-MAD, 64 runs (163 atoms): 2,152 to 5,158 s each on 4 vCPUs (AMD EPYC, Intel Xeon).", "r²SCAN relaxation, 127 runs (163 atoms): 127 to 1,056 s each on 16 vCPUs (AMD EPYC, Intel Xeon).", "HSE06 single point, 4 runs (163 atoms): 449 to 488 s each on 16 vCPUs (AMD EPYC)."]}